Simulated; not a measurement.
{"formula": "Tl3NpGe2Se6", "space_group": "C2/m", "property": "magnetic ground state among collinear orders", "method": {"name": "r²SCAN+rVV10", "program": "dft", "known_error": "On compounds of Ce, Yb and the actinides in our tests, it told rightly whether a magnet has a net moment or is an antiferromagnet in 29 of 41, and gave moments to 30 of 43 that have no magnetic order."}, "notes": ["The moments are spins alone, and a site's is that within a sphere whose radius is about 0.4 of its atom's shortest bond.", "A label such as Se1 counts that element's sites, in the structure's order.", "The values with spin–orbit coupling rest on a further run, with no atom moved and the spins started along c. All the others leave it out. A small change in an actinide's spin doesn't show that the coupling matters little.", "A partly filled 5f shell has several states in r²SCAN, and a calculation can end in one that is up to 0.1 eV per atom above the lowest, with another gap and another ranking of the magnetic orders.", "The moments on neptunium are the spins alone, without the orbital moment, which opposes the spin and is usually as large or larger. The real moments on neptunium, and their order, may be quite different, or they may vanish.", "r²SCAN+rVV10 can give a metal moments that are too large, or that the real one lacks, and can choose the wrong order."], "caution": "Some of these results are doubtful; see the notes after them.", "structure": {"cell": {"a": 7.046, "b": 12.184, "c": 7.883, "beta": 107.1}, "sites": [["Tl", "2a", 0, 0, 0], ["Tl", "4g", 0, 0.3337, 0], ["Np", "2d", 0, 0.5, 0.5], ["Ge", "4h", 0, 0.1664, 0.5], ["Se", "4i", 0.229, 0, 0.6984], ["Se", "8j", 0.2341, 0.332, 0.6989]], "relaxed_in": "r²SCAN+rVV10", "starting_structure": "a calculated one from the Alexandria database"}, "values": {"magnetic_order": "antiferromagnetic", "kind_of_order_is_decided_in_this_method": false, "net_moment_μB_per_formula_unit": 0.0, "site_moments_μB": {"Np": [3.02, -3.02], "Se1": [0.05, -0.05], "Se2": [0.07, -0.07]}, "with_spin_orbit": {"sizes_of_spin_moments_μB": {"Np": 2.82}}, "without_it_on_the_same_k_points": {"sizes_of_spin_moments_μB": {"Np": 3.02}}, "list_of_orders": [{"order": "the ground state's order (spins opposed in 2/3 of the Np–Np pairs at 7.05 Å and all at 7.86 Å)", "energy_meV_per_magnetic_atom": -208}, {"order": "spins opposed in 2/3 of the Np–Np pairs at 7.05 Å and none at 7.86 Å", "energy_meV_per_magnetic_atom": -203}, {"order": "parallel spins", "energy_meV_per_magnetic_atom": 0}, {"order": "spins opposed in none of the Np–Np pairs at 7.05 Å and all at 7.86 Å", "energy_meV_per_magnetic_atom": 0.8}]}, "ground_state": {"method": "r²SCAN+rVV10", "program": "dft", "energy_above_hull_meV_per_atom": 82}, "notes_on_the_results": {"notes": ["By their coarse meshes of k-points, the list's energies can be several meV off.", "The magnetic order is undecided, since the lowest states are too close to rank with confidence. One of them has a net moment of 2.5 μB per formula unit, and the values are for another. Spins are opposed in 2/3 of the Np–Np pairs at 7.04 Å and in all at 7.88 Å. With its spins parallel, the net moment is 2.48 μB per formula unit, which counts the spin outside the spheres too.", "This is the lowest state found from six collinear starts. The list's distances and energies, per Np, are from rougher runs with fewer k-points, on the structure relaxed from parallel spins. With the two compared states relaxed and with the full k-points, this state lies 3.1 meV per Np below parallel spins. The list leaves out further states, from +2.2 up.", "The list's differences are far larger than the final runs', so its states probably have other fillings of the orbitals, and those differences aren't couplings of the spins.", "The ground state's Fermi level lies about 0.3 eV below a gap of about 0.7 eV, with 2 holes between them for every 24 atoms. r²SCAN puts the filled 5f levels of neptunium too high and the empty ones too low, which can close a gap."]}}